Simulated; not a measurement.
{"material": "amorphous Ge₂₇Te₃₆Se₂₇S₁₀", "nominal_atomic_percent": {"Ge": 27.0, "S": 10.0, "Se": 27.0, "Te": 36.0}, "how_its_cells_were_made": "A learned potential (a NEP) cooled 6 melts of about 100 atoms (starting temperature 1200 K) at 0.7 K/ps, under 0.3 GPa, and another, PET-MAD, annealed them. VASP, in r²SCAN+rVV10 without spin, then relaxed each glass's atoms and volume at 0 K. The melts were cooled under a load, which was chosen to bring six trial glasses near their measured densities. So fast a quench leaves more disorder than a real glass has, and the composition may really crystallise or unmix.", "cells": 6, "density": {"method": "The volume that VASP's r²SCAN+rVV10 gave after the learned potential's quench.", "known_error": "It was about 4% under the measured density in 32 chalcogenide glasses and films.", "g_per_cm3": 4.64}, "thermal_conductivity": {"method": "Calculated by the harmonic theory of Allen and Feldman, in r²SCAN+rVV10 without spin, by our plane-wave PAW DFT code. That relaxed each cell's atoms again at its volume, to 0.003 eV/Å, and found its force constants by perturbation theory, at 300 eV and Γ. They were interpolated to 4×4×4 wavevectors, with the long-ranged forces of the Born charges. Those forces are left out in cells 1 and 5, where the filled and empty levels at that k-point, which may be a defect's, lie within 0.5 eV, and the levels there are smeared by 0.05 eV. A mode's diffusivity sums its couplings to the others by the heat flux, and we gave that sum's delta function a Gaussian's standard deviation of 0.36 to 0.37 meV, which is four spacings of the lower half of the modes. The modes have Bose–Einstein statistics, and the structure is frozen at every temperature. Anharmonicity, the long free paths of sound waves, any electrons' heat and a film's interfaces are left out.", "known_error": "It usually reads low, and it failed its check on changes. For about 35 chalcogenide glasses and films at room temperature, it gave a median of about 0.75 of the measured value, and 0.6 to 1.15 for eight in ten. Most bulk selenides read about 0.7, as did Ge₂Sb₂Te₅, the best-measured film, while one laboratory's films and two Te-rich glasses mostly read high. It followed the changes among bulk Ge–Ga–Se glasses, but among like tellurides it did worse than assuming none. Other temperatures are unchecked, and many such glasses soften or crystallise below 600 K.", "numerical_tests": "In tests on about ten chalcogenide cells, another k-point moved the value at 300 K by up to 4%, and the recommended 500 eV by about 1% at most. Leaving out the Born charges' forces lowered it by 2 to 6%. VASP's force constants, with our own sum, gave 7% more in one cell. Twice the atoms moved GeSe₂'s by −1 ± 3%.", "cautions": ["Some of these results are doubtful; see the notes after them."], "at_300_k_w_per_m_k": 0.135, "its_standard_error_over_the_cells": 0.005, "by_cell_at_300_k_w_per_m_k": {"1": 0.135, "2": 0.152, "3": 0.145, "4": 0.129, "5": 0.122, "6": 0.125}, "thermal_diffusivity_at_300_k_mm2_per_s": 0.111, "by_temperature_w_per_m_k": {"100 K": 0.125, "150 K": 0.13, "200 K": 0.133, "250 K": 0.134, "300 K": 0.135, "400 K": 0.136, "500 K": 0.136, "600 K": 0.136}, "notes_on_the_results": {"cautions": ["In cells 2 and 5, some interpolated modes away from Γ are imaginary, and are left out.", "In cell 2, halving or doubling the Gaussian changes the value at 300 K by 10%.", "In cell 2, halving or doubling the Gaussian changes the value at 100 K by 12%."]}}, "minimum_thermal_conductivity": {"method": "Cahill and Pohl's formula, for comparison, with the speeds of sound from Voigt's averages of VASP's r²SCAN+rVV10 elastic constants. For those a learned potential proposed how the ions follow a strain.", "known_error": "It reads high. For about 35 chalcogenides, the value at 300 K was a median 1.3 times the measured one, and 1.1 to 2.1 for eight in ten. Such cells' Young's moduli average about 14% under the measured ones, so the speeds are probably a little low.", "longitudinal_and_transverse_speeds_km_per_s": [2.3, 1.25], "at_300_k_w_per_m_k": 0.26, "at_high_temperature_w_per_m_k": 0.26}, "thermodynamics": {"method": "Our harmonic sums over the same r²SCAN+rVV10 modes of our DFT code, at constant volume.", "known_error": "They weren't checked against measurements. They leave out anharmonicity, expansion, the glass transition and the configurational entropy.", "heat_capacity_j_per_g_k": {"100 K": 0.195, "150 K": 0.23, "200 K": 0.247, "250 K": 0.257, "300 K": 0.262, "400 K": 0.268, "500 K": 0.271, "600 K": 0.273}, "vibrational_entropy_at_300_k_j_per_k_and_mole_of_atoms": 42.3, "zero_point_energy_mev_per_atom": 26.3}, "vibrations": {"method": "Our sums over the same harmonic r²SCAN+rVV10 modes and Allen–Feldman diffusivities of our DFT code, with the cells pooled. A participation ratio is 1 where all atoms share a mode's energy equally.", "known_error": "They weren't checked against measurements. In four cells of various glasses, VASP's wavenumbers agreed within about 5 cm⁻¹ (root mean square). So small a cell describes the lowest band poorly, and overstates a localised mode's participation ratio.", "columns": ["per cent of the modes", "their mean diffusivity in mm²/s", "per cent of the conductivity at 300 K", "their mean participation ratio at Γ", "per cent of the infrared intensity at Γ, by the Born charges of cells 2, 3, 4 and 6"], "by_wavenumber_per_cm": {"0 to 50": [17.9, 0.297, 50.7, 0.38, 3.3], "50 to 100": [28.6, 0.14, 37.9, 0.41, 8.7], "100 to 150": [13.9, 0.047, 6.1, 0.23, 10.2], "150 to 200": [11.8, 0.017, 1.8, 0.12, 8.8], "200 to 250": [11.3, 0.017, 1.7, 0.09, 21.6], "250 to 300": [9.4, 0.019, 1.5, 0.1, 19.6], "300 to 350": [2.1, 0.007, 0.1, 0.05, 9.3], "350 to 400": [4.3, 0.009, 0.3, 0.04, 17.0], "400 to 450": [0.6, 0.002, 0.0, 0.03, 1.4]}}, "dielectric_response": {"method": "Perturbation theory in r²SCAN+rVV10 by our DFT code, on one shifted k-point, with the ions' part from the harmonic modes at Γ. One soft mode can dominate that part in a cell, so these are medians over cells 2, 3, 4 and 6.", "known_error": "These weren't checked against measurements, and defect levels in a quenched cell's gap can inflate them. In 99 chalcogenide cells the electronic constant was a median 6% above that of a method in VASP, and the static one 9%. In cells 2, 3, 4 and 6, the program warned that the k-points may be too few for this response.", "electronic_dielectric_constant": 10.1, "static_dielectric_constant": 16.1, "mean_born_charges_e": {"Ge": 2.45, "S": -1.89, "Se": -1.51, "Te": -0.23}}, "run_times": ["r²SCAN+rVV10 relaxation, perturbation theory and Allen–Feldman sums in our DFT code, 2 runs (100 atoms): 922 to 934 s each on 16 vCPUs (AMD EPYC).", "r²SCAN+rVV10 relaxation, perturbation theory with a field and Allen–Feldman sums in our DFT code, 4 runs (100 atoms): 1,035 to 1,125 s each on 16 vCPUs (AMD EPYC)."]}